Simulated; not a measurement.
{"formula": "Na2MgPb", "space_group": "P6_3/mmc", "property": "Bader charges", "method": {"name": "r²SCAN, with Bader's analysis of the density", "program": "our DFT code", "known_error": "In our tests on over 100 crystals, our DFT code's and VASP's mean charges of an element differed by 0.01 e in the median, and by about 0.3 e at most, in perchlorates, where our DFT code's match a calculation with all the electrons."}, "notes": ["A Bader charge is not an oxidation state: in a salt it's usually smaller, and in an alloy it also counts how the atoms share the space.", "Our own script averages the atoms' charges, and gives any maximum of the density on a bond between two like atoms of a non-metal or metalloid to those atoms.", "Electrons between the atoms, as in an electride, count as an atom's unless the density has a maximum there.", "The values leave out spin–orbit coupling."], "caution": "The crystal's structure or ground state is in some doubt; see the notes after the results.", "values": {"mean_charges_e": {"Na": 0.77, "Mg": 1.23, "Pb": -2.77}, "mean_basin_volumes_Å3": {"Na": 11.7, "Mg": 14.7, "Pb": 75.8}}, "structure": {"cell": {"a": 5.094, "c": 10.13}, "sites": [["Na", "4f", "1/3", "2/3", 0.5803], ["Mg", "2b", 0, 0, 0.25], ["Pb", "2c", "1/3", "2/3", 0.25]], "relaxed_in": "r²SCAN", "starting_structure": "a measured one from the Crystallography Open Database"}, "ground_state": {"method": "r²SCAN", "program": "our DFT code", "energy_above_hull_meV_per_atom": 0, "magnetic_order": "none"}, "notes_on_the_results": {"notes": ["The remaining notes are on the crystal's structure and ground state.", "An estimate puts this formula's other structure higher. It rests on a stored DFT result in our DFT code's r²SCAN+rVV10, shifted by a fit to the scale of our DFT code's r²SCAN. Only the shift depends on a structure that a learned potential relaxed.", "The ground state's bands, in r²SCAN, touch or overlap only slightly, and that functional can close a real gap."]}, "run_times": {"this_property": ["Our DFT code, r²SCAN single point with Bader charges (8 atoms, 500 k-points): 11 s on 4 vCPUs (AMD EPYC)."]}}